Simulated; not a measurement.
{"material": "amorphous SiO₂/largely crystalline HfO₂ with an oxide layer of 75% Al and 25% Hg", "family": "dipole layers between amorphous silica and largely crystalline hafnia", "design": {"dopant": "Al", "codopant": "Hg", "share": 25}, "added_cations_1e14_per_cm2": {"Al": 5.44, "Hg": 1.81}, "method": "Learned potentials made this structure. NEP89 quenched the two films, and PET-MAD relaxed them, and then, with every mass set to 25 u, melted the middle of the stack at 5000 K, held it at 3200 K for 4.5 ps, cooled it to 1400 K in 9 ps and then to 100 K, and relaxed it. r²SCAN at 500 eV (PAW, Γ point, dipole correction) then relaxed it for up to 12 steps, towards 0.12 eV/Å. Atoms tagged 0 stayed where the potentials put them, and those tagged 2 moved as one body. The undoped stacks' and crystalline oxides' values were calculated beforehand in the DFT code, with the same PAW files. A threshold shift is the vacuum step of a blank, which is the same stack with a layer of HfO₂, less this stack's.", "check_against_measurements": "This method missed its check: for six elements, differences between mean shifts were 0.32 V off, where 0.25 was allowed and predicting no change gives 0.44. That supports a large change's direction, and not its size. The other quantities are unchecked. Measured with Al alone, in other stacks: +40 mV for each 10¹⁴/cm² (Suarez-Segovia et al., IEEE Electron Device Letters), and +0.12 V for 0.56 nm of its oxide (Zheng et al., IEEE Transactions on Electron Devices, 2022). No measured shift was compared for Hg.", "limits": "There is no silicon channel, gate metal or fixed charge, and the layer was put at the interface by hand. The potentials have no explicit long-range electrostatics. PET-MAD's energies favour large dipoles more than r²SCAN's do, so it probably exaggerates differences between layers. The slab's free faces can set its gap. The melt's height is fixed by an assumed volume for each oxide, which the added thickness mostly repeats.", "note": "This is one small glass. Its step scatters from glass to glass by 0.6 to 1.2 V, depending on the layer, so only the mean of many is a prediction. A state's shares are as the DFT code divides it among the atoms, and another division would give other shares.", "zero_of_the_shifts": "The blank only adds HfO₂ to HfO₂, which should shift nothing, yet its vacuum step lies 0.26 ± 0.05 V from that of the stack with no layer, for an unknown cause. So the zero of these shifts is unsure by about that much, and those from the blank were mostly more negative than the measured ones.", "threshold_shift_of_all_cells_V": {"mean": -0.363, "standard_error": 0.088, "cells": 101, "mean_from_the_stack_with_no_layer": -0.082}, "left_out_of_the_mean_because": "the gap was under 0.2 eV", "r2SCAN": {"vacuum_step_hafnia_less_silica_eV": 0.973, "slab_gap_eV": 0.035, "highest_filled_state_shares": {"Si": 0.0, "O": 0.95, "Hf": 0.05, "Al": 0.0, "Hg": 0.0}, "lowest_empty_state_shares": {"Si": 0.16, "O": 0.48, "Hf": 0.0, "Al": 0.0, "Hg": 0.36}, "threshold_shift_V": -2.369, "largest_force_left_eV_per_angstrom": 2.638, "dopants": {"Al": {"effective_coordination_number": 4.1, "oxygen_bond_angstrom": 1.776, "share_of_its_oxygens_on_Si": 0.57, "share_of_its_oxygens_on_Hf": 0.43}, "Hg": {"effective_coordination_number": 2.5, "oxygen_bond_angstrom": 2.109, "share_of_its_oxygens_on_Si": 1.0, "share_of_its_oxygens_on_Hf": 0.2}}, "Si_O_Si_bridges": 38, "oxygens_on_one_Si": 19, "O_O_bonds": 0}, "structure_from_the_learned_potentials": {"cell_angstrom": [10.5, 10.5, 29.0], "elements": "Si O O Si O O O O O O O O O O Si O O O O Si O Si O Si O O O Si O O Si O Si Si O O O O O Si O O Si Si Si Si Si O O O O O O Si Si O O O Si Si Si Si O O O O O O Si Si O O O O Hf O O Hf Hf O O Hf O O O O O Hf Hf O O Hf Hf O O Hf O O O O O Hf O O O Hf Hf Hf O O Hf O O O Hf O O O O O O O O Hf O Hf Hf Hf Hf O O O O O O O O Hf Hf Hf Hf O O O Al O Hg O Al Al O Hg O O O Al O O O O Al O Al", "tags": "1001111100110100100000001010110110011001000101000001100100111100111110012212212222211111122211212111212122211212122211221122112121112212122211111111111111111111111", "positions_angstrom": [[5.569, 5.479, 10.086], [6.033, 1.217, 6.492], [3.886, 8.082, 8.808], [3.206, 5.233, 12.041], [1.709, 5.773, 11.696], [9.135, 1.644, 13.771], [10.443, 0.649, 9.536], [6.39, 4.216, 10.652], [4.447, 2.524, 8.219], [1.002, 2.716, 5.455], [6.918, 1.701, 10.559], [8.49, 3.414, 11.938], [8.086, 0.843, 8.178], [1.497, 7.789, 9.953], [3.244, 1.565, 8.748], [6.092, 9.52, 8.024], [10.254, 4.247, 13.685], [9.304, 9.105, 8.227], [6.905, 5.936, 6.221], [1.547, 9.244, 6.059], [5.449, 5.414, 8.471], [9.769, 4.477, 8.688], [0.288, 3.91, 7.588], [2.596, 6.413, 6.182], [8.822, 1.137, 17.938], [10.462, 9.365, 5.78], [8.204, 9.961, 10.427], [6.982, 0.121, 7.194], [6.903, 0.026, 12.606], [4.054, 5.325, 10.673], [2.14, 1.703, 6.07], [8.53, 3.499, 9.291], [6.82, 0.13, 11.031], [4.805, 9.402, 8.995], [7.857, 9.764, 6.126], [8.772, 9.313, 14.325], [3.9, 6.089, 13.217], [8.753, 5.523, 7.998], [1.642, 5.239, 5.584], [0.841, 1.852, 10.176], [5.622, 3.816, 6.32], [9.032, 7.354, 6.163], [8.516, 5.862, 6.434], [8.662, 7.869, 14.98], [4.952, 2.414, 6.668], [0.705, 6.547, 10.649], [9.152, 8.893, 6.592], [4.192, 6.049, 6.163], [2.104, 0.169, 5.518], [2.278, 7.878, 5.477], [9.487, 4.816, 5.573], [2.484, 1.696, 10.157], [10.14, 6.972, 11.774], [5.515, 5.344, 6.835], [2.284, 7.912, 8.559], [5.485, 9.843, 10.44], [2.138, 6.531, 7.737], [2.01, 1.713, 7.706], [9.047, 10.421, 9.133], [3.392, 3.06, 13.924], [8.901, 3.249, 13.51], [7.619, 3.172, 10.577], [3.814, 0.082, 8.586], [1.738, 9.137, 7.663], [0.031, 5.659, 9.546], [1.172, 6.282, 14.5], [6.288, 6.849, 10.588], [0.354, 3.306, 10.024], [5.837, 1.132, 16.363], [0.465, 4.179, 5.998], [3.65, 2.209, 5.721], [3.268, 8.328, 18.942], [7.121, 10.076, 23.478], [1.873, 3.065, 23.496], [7.216, 8.315, 19.431], [1.873, 10.069, 23.483], [4.316, 6.562, 23.545], [2.691, 3.078, 18.946], [5.745, 3.065, 22.004], [9.56, 3.069, 23.542], [7.12, 3.072, 23.472], [0.5, 10.07, 22.012], [9.562, 6.572, 23.535], [2.434, 1.88, 14.54], [8.407, 5.396, 17.364], [8.535, 3.251, 19.144], [3.244, 1.113, 18.408], [2.415, 0.884, 16.364], [7.207, 4.841, 19.28], [1.873, 6.572, 23.494], [4.316, 3.06, 23.539], [0.502, 3.071, 22.021], [10.186, 2.597, 17.925], [8.338, 6.521, 19.652], [9.886, 4.82, 21.726], [1.523, 7.682, 16.062], [1.909, 8.317, 21.532], [0.683, 9.836, 19.902], [5.763, 10.017, 19.962], [6.206, 0.748, 17.916], [7.157, 8.319, 21.527], [9.832, 6.684, 18.157], [9.884, 8.321, 21.72], [0.59, 6.786, 19.84], [1.912, 4.822, 21.539], [8.415, 8.32, 23.109], [3.165, 1.312, 23.117], [7.384, 1.466, 19.416], [0.904, 5.737, 17.1], [7.159, 4.827, 21.523], [4.56, 9.933, 18.405], [4.316, 10.062, 23.542], [3.486, 6.801, 16.286], [9.562, 10.07, 23.535], [8.412, 1.32, 23.106], [7.156, 1.32, 21.52], [0.842, 3.046, 19.602], [5.763, 6.588, 19.926], [9.884, 1.323, 21.722], [4.629, 1.313, 21.72], [7.295, 7.458, 15.698], [3.103, 4.277, 15.042], [4.634, 4.816, 21.729], [3.165, 8.312, 23.118], [6.057, 3.082, 19.843], [4.385, 6.564, 18.351], [8.412, 4.82, 23.109], [9.896, 9.955, 18.396], [5.746, 10.066, 22.009], [8.696, 8.377, 18.007], [5.623, 2.72, 16.36], [5.956, 5.446, 17.721], [1.909, 1.324, 21.532], [4.633, 8.314, 21.727], [10.009, 3.384, 16.176], [7.122, 6.571, 23.488], [0.649, 0.782, 17.36], [0.503, 6.57, 22.017], [5.751, 6.566, 22.014], [3.168, 4.813, 23.122], [1.054, 4.442, 15.646], [4.432, 0.224, 16.333], [8.813, 6.67, 13.8], [5.754, 5.262, 15.171], [10.445, 6.019, 13.241], [2.871, 3.689, 12.517], [0.683, 1.24, 12.58], [1.903, 3.035, 17.125], [6.999, 5.88, 16.347], [1.595, 8.277, 19.646], [4.951, 2.802, 13.773], [7.558, 6.826, 12.128], [3.429, 4.896, 18.831], [9.952, 7.604, 15.928], [7.719, 3.749, 14.452], [4.088, 5.798, 14.928], [8.33, 10.083, 19.779], [5.707, 8.31, 17.976], [6.912, 0.69, 15.31], [2.015, 9.552, 15.686], [7.927, 0.291, 13.986], [0.82, 8.328, 17.891], [6.072, 3.527, 14.879]]}, "structure_after_r2SCAN": {"cell_angstrom": [10.5, 10.5, 29.0], "elements": "Si O O Si O O O O O O O O O O Si O O O O Si O Si O Si O O O Si O O Si O Si Si O O O O O Si O O Si Si Si Si Si O O O O O O Si Si O O O Si Si Si Si O O O O O O Si Si O O O O Hf O O Hf Hf O O Hf O O O O O Hf Hf O O Hf Hf O O Hf O O O O O Hf O O O Hf Hf Hf O O Hf O O O Hf O O O O O O O O Hf O Hf Hf Hf Hf O O O O O O O O Hf Hf Hf Hf O O O Al O Hg O Al Al O Hg O O O Al O O O O Al O Al", "tags": "1001111100110100100000001010110110011001000101000001100100111100111110012212212222211111122211212111212122211212122211221122112121112212122211111111111111111111111", "positions_angstrom": [[5.656, 5.507, 10.065], [6.033, 1.217, 6.492], [3.886, 8.082, 8.808], [3.309, 5.256, 12.136], [2.05, 5.89, 11.391], [8.817, 1.849, 14.019], [10.45, 0.558, 9.651], [6.779, 4.404, 10.375], [4.447, 2.524, 8.219], [1.002, 2.716, 5.455], [6.876, 1.758, 10.457], [8.396, 3.345, 11.998], [8.086, 0.843, 8.178], [1.326, 7.756, 9.856], [3.244, 1.565, 8.748], [6.092, 9.52, 8.024], [9.823, 4.452, 13.841], [9.304, 9.105, 8.227], [6.905, 5.936, 6.221], [1.547, 9.244, 6.059], [5.449, 5.414, 8.471], [9.769, 4.477, 8.688], [0.288, 3.91, 7.588], [2.596, 6.413, 6.182], [8.242, 1.393, 18.136], [10.462, 9.365, 5.78], [8.147, 9.993, 10.459], [6.982, 0.121, 7.194], [6.775, 0.207, 12.612], [4.379, 5.036, 10.936], [2.14, 1.703, 6.07], [8.856, 3.296, 9.358], [6.76, 0.205, 11.037], [4.805, 9.402, 8.995], [7.857, 9.764, 6.126], [8.417, 9.571, 14.539], [3.796, 6.172, 13.359], [8.753, 5.523, 7.998], [1.642, 5.239, 5.584], [0.881, 1.632, 10.363], [5.622, 3.816, 6.32], [9.032, 7.354, 6.163], [8.516, 5.862, 6.434], [8.256, 8.101, 15.126], [4.952, 2.414, 6.668], [0.777, 6.457, 10.698], [9.152, 8.893, 6.592], [4.192, 6.049, 6.163], [2.104, 0.169, 5.518], [2.278, 7.878, 5.477], [9.487, 4.816, 5.573], [2.479, 1.664, 10.177], [10.195, 6.8, 11.838], [5.515, 5.344, 6.835], [2.284, 7.912, 8.559], [5.457, 9.89, 10.436], [2.138, 6.531, 7.737], [2.01, 1.713, 7.706], [8.994, 10.388, 9.152], [2.994, 3.266, 14.188], [8.522, 3.448, 13.618], [7.717, 3.144, 10.559], [3.814, 0.082, 8.586], [1.738, 9.137, 7.663], [0.171, 5.311, 9.711], [0.799, 6.482, 14.716], [6.189, 6.98, 10.506], [0.303, 2.903, 11.166], [5.449, 1.362, 16.52], [0.465, 4.179, 5.998], [3.65, 2.209, 5.721], [2.684, 8.547, 19.096], [6.511, 10.313, 23.675], [1.263, 3.302, 23.692], [6.647, 8.548, 19.623], [1.263, 10.306, 23.68], [3.707, 6.798, 23.741], [2.146, 3.287, 19.239], [5.136, 3.302, 22.2], [8.951, 3.305, 23.738], [6.511, 3.309, 23.668], [-0.11, 10.307, 22.208], [8.952, 6.809, 23.732], [1.849, 2.15, 14.676], [7.907, 5.599, 17.56], [7.944, 3.472, 19.387], [2.713, 1.331, 18.63], [1.874, 1.176, 16.657], [6.632, 5.049, 19.518], [1.263, 6.809, 23.69], [3.707, 3.296, 23.736], [-0.107, 3.308, 22.217], [9.561, 2.874, 18.148], [7.757, 6.75, 19.826], [9.276, 5.056, 21.923], [1.076, 7.925, 16.334], [1.299, 8.554, 21.728], [0.11, 10.075, 20.103], [5.144, 10.257, 20.13], [5.74, 0.814, 18.043], [6.548, 8.556, 21.723], [9.29, 6.929, 18.39], [9.274, 8.558, 21.917], [0.016, 7.045, 20.051], [1.302, 5.059, 21.735], [7.806, 8.557, 23.305], [2.555, 1.549, 23.313], [6.78, 1.68, 19.606], [0.452, 6.012, 17.369], [6.549, 5.064, 21.719], [4.029, 10.15, 18.537], [3.706, 10.299, 23.739], [3.027, 7.006, 16.429], [8.952, 10.307, 23.731], [7.802, 1.557, 23.302], [6.546, 1.557, 21.717], [0.261, 3.296, 19.765], [5.158, 6.832, 20.134], [9.275, 1.56, 21.918], [4.019, 1.55, 21.917], [6.864, 7.641, 15.742], [2.694, 4.518, 15.21], [4.025, 5.053, 21.926], [2.555, 8.548, 23.314], [5.443, 3.291, 20.021], [3.817, 6.781, 18.588], [7.803, 5.056, 23.305], [9.323, 10.21, 18.605], [5.137, 10.302, 22.206], [8.139, 8.607, 18.179], [5.722, 2.955, 16.691], [5.433, 5.734, 17.948], [1.299, 1.561, 21.729], [4.023, 8.55, 21.923], [9.582, 3.661, 16.354], [6.512, 6.808, 23.684], [0.083, 1.08, 17.595], [-0.107, 6.807, 22.214], [5.142, 6.803, 22.211], [2.558, 5.05, 23.319], [0.671, 4.706, 15.973], [3.916, 0.731, 16.463], [8.511, 7.045, 13.781], [5.351, 5.443, 15.434], [10.08, 6.212, 13.476], [2.749, 3.802, 12.676], [0.37, 1.859, 13.073], [1.504, 3.282, 17.328], [6.5, 6.174, 16.623], [1.025, 8.53, 19.854], [4.504, 2.823, 14.295], [7.282, 7.057, 12.14], [2.904, 5.077, 19.019], [9.505, 7.769, 16.075], [7.167, 3.945, 14.236], [3.712, 6.016, 15.109], [7.749, 10.31, 19.968], [5.159, 8.518, 18.132], [6.379, 0.825, 15.35], [1.57, 9.812, 16.017], [7.538, 0.487, 14.154], [0.24, 8.574, 18.089], [5.724, 3.752, 15.144]]}, "run_times": ["melt and quench of 2 cells with the learned potential PET-MAD, 64 runs (163 atoms): 2,232 to 5,127 s each on 4 vCPUs (AMD EPYC, Intel Xeon).", "r²SCAN relaxation, 123 runs (163 atoms): 96 to 1,731 s each on 16 vCPUs (AMD EPYC, Intel Xeon).", "HSE06 single point, 3 runs (163 atoms): 412 to 767 s each on 16 vCPUs (AMD EPYC, Intel Xeon)."]}